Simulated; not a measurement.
{"formula": "Fe2IrPt8", "space_group": "C2/m", "property": "a calculation that gave no result", "of": {"calculation": "magnetocrystalline anisotropy", "settings": {"functional": "r2SCAN", "self-consistent": false}}, "method": {"name": "magnetocrystalline anisotropy, for the crystal as relaxed in r²SCAN", "program": "dft"}, "notes": ["The remaining notes are on the crystal's structure and ground state.", "r²SCAN puts the magnetic metals Cr, Fe and Co too low in energy beside many of their compounds, so one that has been made can seem unstable, most of all where that element is among its competing phases.", "r²SCAN can give a metal moments that are too large, or that the real one lacks, and can choose the wrong order."], "structure": {"cell": {"a": 14.014, "b": 3.903, "c": 6.189, "beta": 106.46}, "sites": [["Fe", "4i", 0.2759, 0, 0.3544], ["Ir", "2a", 0, 0, 0], ["Pt", "4i", 0.0977, 0, 0.4548], ["Pt", "4i", 0.1812, 0, 0.9142], ["Pt", "4i", 0.3559, 0, 0.7974], ["Pt", "4i", 0.4529, 0, 0.2693]], "relaxed_in": "r²SCAN", "starting_structure": "a calculated one from the Alexandria database"}, "ground_state": {"method": "r²SCAN", "program": "dft", "energy_above_hull_meV_per_atom": 78, "magnetic_order": "ferromagnetic"}, "notes_on_the_results": {"notes": ["The anisotropy is not settled, since the finest k-mesh gives K = 0.12 MJ/m³, but only to within about 0.52. Spin–orbit coupling is added to the collinear state by second variation. In r²SCAN the spin moments within atomic spheres are Fe 3.47, Ir 0.30, Pt1 0.30, Pt2 0.27, Pt3 0.33, Pt4 0.20 μB. The net spin moment gives μ₀M = 0.66 T. The magnetic atoms are taken to be those of Fe. The finest k-mesh has 7,290 points, with 97 empty bands and a smearing of 0.1 eV."]}, "run_times": {"this_calculation": ["r²SCAN single point with force-theorem magnetic anisotropy, 3 runs (11 atoms, 270 k-points, spin-polarised): from 48 s to 39 min (7,290-point k-mesh for the non-self-consistent bands) on 16 vCPUs, summing to 47 min.", "pymatgen, Ewald sums of magnetic dipoles: 1 s on 4 vCPUs (Intel Xeon).", "Together these used 13 vCPU-hours."]}}